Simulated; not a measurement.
{"formula": "TlPbSeI", "space_group": "R3m", "property": "spin–orbit splittings at the band edges", "method": {"name": "r²SCAN with spin–orbit coupling", "program": "dft", "known_error": "In our tests on 11 semiconductors with no atom heavier than tellurium, r²SCAN's split-off energies were typically 5% under the measured ones (in Carrier and Wei, arXiv:cond-mat/0403409), while its gaps are usually too narrow, and its spin splittings have had only one test against measurement (Sakano et al., arXiv:1205.3005)."}, "notes": ["The bands, and so the gap, were made self-consistent with spin–orbit coupling, with no atom moved.", "Coordinates of k are in the reciprocal axes of the conventional cell.", "The remaining notes are on the crystal's structure and ground state.", "Without spin–orbit coupling, the gap in r²SCAN+rVV10 of a compound of Pb, Bi or Po can be far wider than the real one, as it is in PbTe and Bi₂Te₃.", "With spin–orbit coupling a gap in r²SCAN+rVV10 is usually too narrow, so it needn't be nearer the real one than the gap without."], "structure": {"cell": {"a": 4.413, "c": 24.715}, "sites": [["Tl", "3a", 0, 0, 0], ["Pb", "3a", 0, 0, 0.1916], ["Se", "3a", 0, 0, 0.5869], ["I", "3a", 0, 0, 0.7675]], "relaxed_in": "r²SCAN+rVV10", "starting_structure": "a calculated one from the Alexandria database"}, "values": {"r²SCAN_gap_without_the_coupling_eV": 1.11, "r²SCAN_gap_with_the_coupling_eV": 0.71, "valence_top_at": "near k = (0, 0.02, 0.01)", "conduction_bottom_at": "near k = (0.48, 0, 0.87)", "valence_spin_splitting_meV": 46, "valence_spin_splitting_coefficient_α_eV_Å": 0.89, "conduction_spin_splitting_meV": 390, "conduction_spin_splitting_coefficient_α_eV_Å": 2.4}, "ground_state": {"method": "r²SCAN+rVV10", "program": "dft", "energy_above_hull_meV_per_atom": 54, "magnetic_order": "none"}, "notes_on_the_results": {"notes": ["Without the coupling, neither edge is a threefold level that lies clear of the other bands, so no split-off energy is given.", "Spins at the valence edge: the band's two branches lie 46 meV apart. The edge lies 0.027 Å⁻¹ from Γ, where time reversal makes them meet, and 13 meV higher than the band there. Near Γ they part by 2αk, with a linear coefficient α of 0.89 eV Å across [0 0 1] and next to nothing along it. The spins circle round the point at right angles to k, in Rashba's pattern. Their component along any one axis makes up at most 50% of their squared length, with each direction of k weighted by its splitting squared. Rashba's pattern makes up 100% of the spins' squared length, with the same weights.", "Spins at the conduction edge: the band's two branches lie 390 meV apart. The edge lies 0.098 Å⁻¹ from the zone-boundary point k = (0.5, 0, 0.5), where time reversal makes them meet, and 144 meV lower than the band there. Near that point they part by 2αk, with a linear coefficient α of 2.43 eV Å roughly along [3 1 −2], 0.39 along [0 1 0], and next to nothing at right angles to both. The spins keep mostly to one axis, along [0 1 0]. Their component along it makes up 98% of their squared length, with each direction of k weighted by its splitting squared. The points that are equivalent to it, or nearly, have other axes, and over them all the share is 49%. Rashba's pattern makes up 64% of the spins' squared length, with the same weights."]}, "run_times": {"this_property": ["r²SCAN single point, 2 runs (4 atoms): 7 s (75 k-points) and 16 s (338 k-points) on 4 vCPUs (Intel Xeon).", "r²SCAN single point with band energies, 2 runs (4 atoms, 75 k-points): 8 s (bands at 8 k-points) and 13 s (bands at 51 k-points) on 4 vCPUs (Intel Xeon).", "r²SCAN+SOC single point with band energies (4 atoms, 75 k-points, with a search for the band edges over many further k-points): 20 s on 16 vCPUs (Intel Xeon).", "Together these used 8.3 vCPU-minutes."]}}